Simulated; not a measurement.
{"formula": "Ca4Mg3Al", "space_group": "P4/mmm", "property": "electric field gradients and quadrupole couplings", "method": {"name": "r²SCAN", "program": "dft", "known_error": "In our tests on 74 crystals, 83 quadrupole couplings of various elements lay typically 10% from the measured ones, and within 25% four times in five, though small ones can be far off."}, "notes": ["The gradients are for atoms at rest. Vzz is the tensor's principal value of largest size. A coupling is the size of eQVzz/h, for the isotope's tabulated quadrupole moment Q (Stone, IAEA, INDC(NDS)-0833, 2021). A site's number counts its element's sites in the structure's order."], "caution": "Some of these results are doubtful; see the notes after them.", "structure": {"cell": {"a": 3.879, "c": 15.807}, "sites": [["Ca", "2g", 0, 0, 0.129], ["Ca", "2g", 0, 0, 0.3882], ["Mg", "1c", 0.5, 0.5, 0], ["Mg", "2h", 0.5, 0.5, 0.2587], ["Al", "1d", 0.5, 0.5, 0.5]], "relaxed_in": "r²SCAN", "starting_structure": "a calculated one from the Alexandria database"}, "values": {"sites": {"Ca1": {"Vzz_1e21_V_per_m2": -0.34, "asymmetry": 0.0, "isotope": "43Ca", "quadrupole_coupling_size_MHz": 0.331, "highest_NQR_line_MHz": 0.071}, "Ca2": {"Vzz_1e21_V_per_m2": 0.23, "asymmetry": 0.0, "isotope": "43Ca", "quadrupole_coupling_size_MHz": 0.231, "highest_NQR_line_MHz": 0.05}, "Mg1": {"Vzz_1e21_V_per_m2": 0.04}, "Mg2": {"Vzz_1e21_V_per_m2": 0.15, "asymmetry": 0.0, "isotope": "25Mg", "quadrupole_coupling_size_MHz": 0.735, "highest_NQR_line_MHz": 0.221}, "Al": {"Vzz_1e21_V_per_m2": -0.67, "asymmetry": 0.0, "Vzz_axis": "along c", "isotope": "27Al", "quadrupole_coupling_size_MHz": 2.37, "highest_NQR_line_MHz": 0.712}}}, "ground_state": {"method": "r²SCAN", "program": "dft", "energy_above_hull_meV_per_atom": 43, "magnetic_order": "none"}, "notes_on_the_results": {"notes": ["By Löwdin's projections, Al's p orbital along the axis of Vzz holds 1.03 electrons, and the two across it 0.81 each on average. These counts move charge from anions to cations, so they compare only between sites with like neighbours, and to about 0.03 electron. In our tests such counts followed large changes of a gradient, but not always those of about 10%.", "At Ca1, Ca2, Mg1 and Mg2, a coarser mesh of k-points may change the gradient by up to a quarter, or by 0.04 × 10²¹ V/m² where it is small.", "At Mg1 the asymmetry comes out as 0.00, and 25Mg's coupling and highest NQR line as 0.179 and 0.054 MHz. Only Vzz is given as a value, and it shows only that the gradient is near zero, since in a metal so small a one may be mostly the k-mesh's noise."]}, "run_times": {"this_property": ["r²SCAN single point with electric field gradients (8 atoms, 1,734 k-points): 10 s on 16 vCPUs (AMD EPYC).", "r²SCAN single point with electric field gradients (8 atoms, 768 k-points): 15 s on 4 vCPUs (AMD EPYC).", "r²SCAN single point (8 atoms, 392 k-points): 19 s on 4 vCPUs (AMD EPYC).", "Together these used 4.9 vCPU-minutes."]}}